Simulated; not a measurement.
{"formula": "CeBrCl2", "space_group": "P2_1/m", "property": "band gap", "method": {"name": "HSE06, without phonons or spin–orbit coupling", "program": "dft", "known_error": "We have no test on such magnets, and in our tests on 44 magnetic insulators of 3d metals HSE06 missed the measured gap by 0.7 eV on average."}, "notes": ["The remaining notes are on the crystal's structure and ground state.", "r²SCAN+U can choose the wrong magnetic order, or give one to a crystal that really has none."], "caution": "The crystal's structure or ground state is in some doubt; see the notes after the results.", "structure": {"cell": {"a": 7.461, "b": 4.355, "c": 7.726, "beta": 117.36}, "sites": [["Ce", "2e", 0.1705, 0.25, 0.3366], ["Br", "2e", 0.7833, 0.25, 0.9213], ["Cl", "2e", 0.1008, 0.25, 0.6858], ["Cl", "2e", 0.5967, 0.25, 0.4042]], "relaxed_in": "r²SCAN+U (U = 1 eV on Ce)", "starting_structure": "a calculated one from the Open Quantum Materials Database"}, "values": {"band_gap_eV": 4.62, "gap_type": "direct", "valence_top_at": "Γ", "conduction_bottom_at": "Γ", "least_direct_gap_eV": 4.62, "sizes_of_the_largest_moments_within_atomic_spheres_μB": {"Ce": 0.99}}, "ground_state": {"method": "r²SCAN+U", "program": "dft", "energy_above_hull_meV_per_atom": 0, "band_gap_eV": 1.94, "magnetic_order": "ferromagnetic", "kind_of_order_is_decided_in_this_method": false}, "notes_on_the_results": {"notes": ["Both edges belong to the majority spin.", "The remaining notes are on the crystal's structure and ground state.", "The magnetic order is undecided, since the lowest states are too close to rank with confidence.", "The gap depends on the order: in r²SCAN+U and on the same k-points, another state, with opposed spins and no net moment, has a gap that is 0.08 eV wider."]}, "run_times": {"this_property": ["HSE06 single point with band energies, with its SCF unconverged, 2 runs (8 atoms, 45 k-points, bands at 7 k-points, spin-polarised): 46 to 74 s each on 16 vCPUs (Intel Xeon).", "PBEsol+U single point, 3 runs (8 atoms, 12 k-points, spin-polarised): 19 to 89 s each on 4 vCPUs (Intel Xeon), summing to 2.2 min.", "PBEsol+U search for the lowest filling of the orbitals (8 atoms, 12 k-points, spin-polarised, light settings): 79 s on 4 vCPUs (Intel Xeon).", "HSE06 single point with band energies (8 atoms, 45 k-points, bands at 7 k-points, spin-polarised): 3.2 min on 16 vCPUs (Intel Xeon).", "Together these used 97 vCPU-minutes."]}}